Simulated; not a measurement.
{"material": "amorphous SiO₂/largely crystalline HfO₂ with an oxide layer of 75% In and 25% Ge", "family": "dipole layers between amorphous silica and largely crystalline hafnia", "design": {"dopant": "Ge", "codopant": "In", "share": 75}, "added_cations_1e14_per_cm2": {"Ge": 1.81, "In": 5.44}, "method": "Learned potentials made this structure. NEP89 quenched the two films, and PET-MAD relaxed them, and then, with every mass set to 25 u, melted the middle of the stack at 5000 K, held it at 3200 K for 4.5 ps, cooled it to 1400 K in 9 ps and then to 100 K, and relaxed it. r²SCAN at 500 eV (PAW, Γ point, dipole correction) then relaxed it for up to 12 steps, towards 0.12 eV/Å. Atoms tagged 0 stayed where the potentials put them, and those tagged 2 moved as one body. The undoped stacks' and crystalline oxides' values were calculated beforehand in the DFT code, with the same PAW files. A threshold shift is the vacuum step of a blank, which is the same stack with a layer of HfO₂, less this stack's.", "check_against_measurements": "This method missed its check: for six elements, differences between mean shifts were 0.32 V off, where 0.25 was allowed and predicting no change gives 0.44. That supports a large change's direction, and not its size. The other quantities are unchecked. No measured shift was compared for Ge. No measured shift was compared for In.", "limits": "There is no silicon channel, gate metal or fixed charge, and the layer was put at the interface by hand. The potentials have no explicit long-range electrostatics. PET-MAD's energies favour large dipoles more than r²SCAN's do, so it probably exaggerates differences between layers. The slab's free faces can set its gap. The melt's height is fixed by an assumed volume for each oxide, which the added thickness mostly repeats.", "note": "This is one small glass. Its step scatters from glass to glass by 0.6 to 1.2 V, depending on the layer, so only the mean of many is a prediction. A state's shares are as the DFT code divides it among the atoms, and another division would give other shares.", "zero_of_the_shifts": "The blank only adds HfO₂ to HfO₂, which should shift nothing, yet its vacuum step lies 0.26 ± 0.05 V from that of the stack with no layer, for an unknown cause. So the zero of these shifts is unsure by about that much, and those from the blank were mostly more negative than the measured ones. This layer's mean shift is negative from the blank and positive from the stack with no layer, so the calculation doesn't show which way it moves a threshold.", "threshold_shift_of_all_cells_V": {"mean": -0.143, "standard_error": 0.076, "cells": 127, "mean_from_the_stack_with_no_layer": 0.118}, "r2SCAN": {"vacuum_step_hafnia_less_silica_eV": -2.297, "slab_gap_eV": 3.096, "highest_filled_state_shares": {"O": 0.95, "Si": 0.0, "Hf": 0.0, "In": 0.04, "Ge": 0.0}, "lowest_empty_state_shares": {"O": 0.53, "Si": 0.04, "Hf": 0.05, "In": 0.37, "Ge": 0.02}, "threshold_shift_V": 1.195, "largest_force_left_eV_per_angstrom": 0.192, "dopants": {"Ge": {"effective_coordination_number": 3.97, "oxygen_bond_angstrom": 1.751, "share_of_its_oxygens_on_Si": 0.5, "share_of_its_oxygens_on_Hf": 0.25}, "In": {"effective_coordination_number": 4.0, "oxygen_bond_angstrom": 2.088, "share_of_its_oxygens_on_Si": 0.5, "share_of_its_oxygens_on_Hf": 0.45}}, "Si_O_Si_bridges": 40, "oxygens_on_one_Si": 16, "O_O_bonds": 0}, "structure_from_the_learned_potentials": {"cell_angstrom": [10.5, 10.5, 29.0], "elements": "O Si O Si O O Si Si O Si O Si O O O O Si O O O O Si Si O O O Si O O O O O Si O O O O Si O O O O Si O O Si Si Si O O O Si O O Si O O O O O O Si Si O O O O O Si Si Si Si O O O O O Hf O Hf O Hf O O O O Hf O O O Hf O O O Hf Hf O O O O O Hf O O O Hf O O O O O Hf Hf Hf Hf Hf Hf O O Hf O O O O Hf Hf O Hf O O Hf O Hf O O O O Hf Hf Hf O O O O O In Ge O O In In O O In O O O In O O O O Ge O In", "tags": "110001111000001110101000011001101010100010010100000011001001111111111100121211121111221212211211111221221222122112122122212212122222111122121211111111111111111111111", "positions_angstrom": [[0.26, 5.45, 17.934], [6.525, 2.392, 11.241], [5.775, 4.204, 5.642], [0.482, 7.724, 6.286], [7.397, 4.171, 7.652], [2.983, 3.514, 9.98], [4.611, 8.429, 11.966], [3.717, 4.995, 15.4], [6.722, 3.496, 12.411], [7.151, 4.893, 6.205], [1.87, 5.605, 8.521], [2.647, 4.184, 8.531], [4.549, 8.046, 6.543], [10.038, 4.964, 7.517], [6.966, 2.711, 9.734], [6.91, 5.349, 10.635], [6.282, 6.675, 9.968], [0.224, 9.252, 5.741], [7.595, 7.654, 9.818], [6.677, 8.81, 7.656], [4.95, 1.964, 11.204], [1.114, 0.074, 6.194], [10.056, 5.0, 5.886], [2.691, 8.866, 8.447], [0.391, 0.531, 7.562], [9.773, 3.278, 11.222], [3.335, 2.168, 10.848], [0.072, 7.45, 7.861], [1.223, 1.496, 5.413], [10.287, 5.687, 10.062], [10.405, 0.864, 12.293], [8.544, 4.627, 5.381], [2.621, 9.726, 9.937], [0.797, 4.043, 5.405], [2.796, 0.885, 9.975], [3.434, 2.932, 5.697], [6.85, 10.126, 9.974], [5.918, 7.465, 7.174], [4.088, 4.281, 7.796], [10.306, 6.548, 5.403], [3.266, 4.411, 13.926], [8.363, 1.619, 7.747], [0.286, 5.98, 8.542], [7.853, 1.394, 11.734], [2.669, 10.062, 6.247], [1.971, 3.701, 13.18], [9.507, 0.617, 8.369], [7.537, 9.067, 9.002], [5.611, 6.534, 8.467], [2.092, 7.518, 6.234], [8.942, 9.605, 8.474], [4.738, 3.371, 6.6], [9.363, 8.986, 11.966], [9.805, 1.151, 9.842], [7.131, 2.637, 8.137], [1.788, 3.089, 7.659], [0.779, 3.399, 14.284], [5.706, 2.26, 7.37], [6.842, 6.506, 6.238], [7.278, 8.362, 17.864], [3.89, 9.258, 10.779], [9.468, 1.714, 11.293], [7.366, 1.695, 16.548], [5.272, 7.198, 11.106], [2.56, 2.459, 12.278], [7.196, 2.936, 17.715], [5.773, 9.265, 12.75], [1.247, 9.454, 10.815], [0.274, 9.743, 12.125], [10.261, 4.818, 11.445], [1.808, 2.898, 6.021], [3.081, 8.616, 6.881], [5.529, 7.916, 19.685], [1.987, 8.926, 23.615], [8.982, 2.67, 19.554], [5.487, 8.924, 23.61], [3.753, 8.204, 17.999], [0.221, 6.804, 19.481], [8.802, 1.88, 15.907], [3.738, 2.526, 23.177], [1.959, 2.694, 19.706], [3.694, 1.553, 19.51], [7.348, 0.447, 17.696], [2.278, 4.841, 16.22], [3.74, 3.996, 21.786], [7.239, 3.994, 21.795], [5.368, 4.155, 18.263], [1.996, 6.483, 23.559], [1.992, 0.135, 19.935], [0.237, 3.999, 21.798], [7.237, 2.522, 23.181], [8.976, 7.924, 19.653], [5.592, 0.12, 19.823], [8.987, 6.482, 23.566], [3.759, 6.843, 19.547], [0.259, 1.58, 19.476], [2.019, 8.885, 16.05], [9.11, 5.392, 12.443], [1.918, 5.388, 19.945], [1.991, 3.674, 23.606], [7.241, 1.269, 21.595], [5.454, 9.343, 18.105], [3.746, 6.524, 21.6], [0.23, 1.273, 21.6], [3.55, 7.994, 13.077], [5.49, 5.113, 22.083], [0.235, 9.244, 21.801], [7.24, 6.522, 21.604], [3.759, 5.4, 18.193], [3.736, 9.244, 21.794], [8.985, 3.673, 23.614], [9.064, 4.195, 18.075], [2.017, 4.207, 18.24], [3.739, 7.775, 23.187], [2.007, 9.315, 18.211], [0.237, 7.777, 23.194], [8.987, 5.114, 22.09], [0.032, 7.051, 14.897], [5.489, 1.23, 23.547], [7.238, 7.774, 23.191], [3.736, 1.269, 21.595], [8.952, 0.114, 19.827], [7.24, 9.241, 21.796], [5.489, 6.48, 23.56], [9.082, 9.38, 18.1], [0.236, 2.526, 23.185], [5.515, 2.66, 19.679], [5.488, 10.358, 22.078], [0.239, 6.525, 21.609], [8.985, 8.925, 23.619], [1.986, 10.361, 22.083], [5.485, 3.672, 23.607], [7.228, 6.837, 19.428], [4.42, 6.451, 15.45], [3.704, 2.872, 17.887], [8.916, 5.376, 19.79], [1.986, 1.234, 23.551], [8.986, 10.362, 22.084], [7.248, 1.544, 19.525], [1.99, 5.115, 22.084], [3.691, 0.238, 17.999], [8.984, 1.231, 23.558], [0.355, 0.297, 17.945], [5.566, 5.37, 19.962], [6.964, 5.547, 17.792], [0.293, 1.377, 15.924], [7.362, 5.131, 12.327], [5.037, 9.64, 16.089], [1.975, 7.916, 19.733], [3.834, 8.362, 15.027], [6.802, 5.422, 15.607], [0.244, 8.222, 17.966], [6.75, 6.008, 13.683], [0.249, 5.129, 15.364], [0.966, 9.362, 13.545], [2.251, 1.321, 15.466], [9.799, 9.728, 15.896], [7.498, 9.672, 11.863], [8.803, 4.777, 16.1], [5.046, 4.2, 16.064], [6.067, 1.691, 15.644], [0.287, 2.963, 17.726], [0.493, 8.684, 15.113], [1.225, 4.781, 12.157], [4.132, 1.165, 16.052]]}, "structure_after_r2SCAN": {"cell_angstrom": [10.5, 10.5, 29.0], "elements": "O Si O Si O O Si Si O Si O Si O O O O Si O O O O Si Si O O O Si O O O O O Si O O O O Si O O O O Si O O Si Si Si O O O Si O O Si O O O O O O Si Si O O O O O Si Si Si Si O O O O O Hf O Hf O Hf O O O O Hf O O O Hf O O O Hf Hf O O O O O Hf O O O Hf O O O O O Hf Hf Hf Hf Hf Hf O O Hf O O O O Hf Hf O Hf O O Hf O Hf O O O O Hf Hf Hf O O O O O In Ge O O In In O O In O O O In O O O O Ge O In", "tags": "110001111000001110101000011001101010100010010100000011001001111111111100121211121111221212211211111221221222122112122122212212122222111122121211111111111111111111111", "positions_angstrom": [[0.315, 5.024, 17.427], [6.505, 2.374, 11.222], [5.775, 4.204, 5.642], [0.482, 7.724, 6.286], [7.397, 4.171, 7.652], [3.018, 3.493, 9.956], [4.571, 8.33, 11.864], [3.812, 4.568, 15.042], [6.711, 3.514, 12.363], [7.151, 4.893, 6.205], [1.87, 5.605, 8.521], [2.647, 4.184, 8.531], [4.549, 8.046, 6.543], [10.038, 4.964, 7.517], [6.97, 2.699, 9.729], [7.009, 5.31, 10.51], [6.343, 6.65, 9.914], [0.224, 9.252, 5.741], [7.636, 7.638, 9.778], [6.677, 8.81, 7.656], [4.945, 1.926, 11.168], [1.114, 0.074, 6.194], [10.056, 5.0, 5.886], [2.691, 8.866, 8.447], [0.391, 0.531, 7.562], [9.634, 3.269, 11.131], [3.365, 2.075, 10.688], [0.072, 7.45, 7.861], [1.223, 1.496, 5.413], [10.278, 5.68, 10.051], [10.341, 0.886, 12.29], [8.544, 4.627, 5.381], [2.635, 9.723, 9.874], [0.797, 4.043, 5.405], [2.898, 0.844, 9.737], [3.434, 2.932, 5.697], [6.823, 10.09, 9.99], [5.918, 7.465, 7.174], [4.088, 4.281, 7.796], [10.306, 6.548, 5.403], [3.344, 4.065, 13.561], [8.363, 1.619, 7.747], [0.286, 5.98, 8.542], [7.799, 1.367, 11.731], [2.669, 10.062, 6.247], [1.978, 3.412, 12.935], [9.507, 0.617, 8.369], [7.537, 9.067, 9.002], [5.611, 6.534, 8.467], [2.092, 7.518, 6.234], [8.942, 9.605, 8.474], [4.738, 3.371, 6.6], [9.314, 9.026, 11.803], [9.801, 1.118, 9.85], [7.131, 2.637, 8.137], [1.788, 3.089, 7.659], [0.794, 3.082, 14.042], [5.706, 2.26, 7.37], [6.842, 6.506, 6.238], [7.305, 7.829, 17.412], [3.89, 9.236, 10.726], [9.394, 1.7, 11.269], [7.534, 1.185, 16.04], [5.324, 7.139, 11.048], [2.452, 2.15, 12.038], [7.326, 2.426, 17.201], [5.674, 9.166, 12.732], [1.254, 9.545, 10.758], [0.217, 9.781, 12.012], [10.256, 4.752, 11.379], [1.808, 2.898, 6.021], [3.081, 8.616, 6.881], [5.586, 7.442, 19.244], [2.074, 8.436, 23.13], [9.07, 2.198, 19.062], [5.574, 8.434, 23.126], [3.822, 7.739, 17.51], [0.308, 6.343, 19.024], [8.987, 1.266, 15.417], [3.825, 2.036, 22.692], [2.024, 2.197, 19.221], [3.783, 1.093, 19.034], [7.433, -0.051, 17.212], [2.374, 4.412, 15.838], [3.827, 3.506, 21.301], [7.326, 3.505, 21.31], [5.47, 3.664, 17.818], [2.083, 5.993, 23.075], [2.044, -0.329, 19.46], [0.324, 3.509, 21.314], [7.323, 2.032, 22.697], [9.039, 7.422, 19.178], [5.682, -0.362, 19.355], [9.073, 5.992, 23.082], [3.833, 6.385, 19.076], [0.325, 1.068, 18.953], [2.02, 8.603, 15.697], [9.164, 5.346, 12.427], [1.981, 4.909, 19.466], [2.078, 3.184, 23.122], [7.328, 0.78, 21.111], [5.541, 8.873, 17.667], [3.832, 6.034, 21.116], [0.316, 0.783, 21.116], [3.448, 7.779, 12.852], [5.577, 4.623, 21.598], [0.322, 8.754, 21.316], [7.327, 6.032, 21.12], [3.87, 4.924, 17.762], [3.823, 8.754, 21.31], [9.072, 3.183, 23.13], [9.114, 3.741, 17.625], [2.116, 3.729, 17.795], [3.825, 7.285, 22.703], [2.076, 8.88, 17.786], [0.324, 7.288, 22.71], [9.074, 4.624, 21.606], [0.63, 6.643, 14.278], [5.575, 0.74, 23.062], [7.324, 7.284, 22.706], [3.823, 0.779, 21.11], [9.06, -0.351, 19.345], [7.326, 8.752, 21.312], [5.576, 5.99, 23.076], [9.123, 8.847, 17.566], [0.322, 2.036, 22.7], [5.635, 2.166, 19.2], [5.575, 9.868, 21.593], [0.326, 6.035, 21.124], [9.072, 8.435, 23.134], [2.072, 9.871, 21.599], [5.572, 3.182, 23.123], [7.295, 6.362, 18.99], [4.504, 6.023, 15.135], [3.801, 2.431, 17.458], [9.014, 4.885, 19.342], [2.072, 0.744, 23.067], [9.072, 9.872, 21.6], [7.365, 1.043, 19.034], [2.077, 4.625, 21.6], [3.774, -0.2, 17.527], [9.07, 0.741, 23.073], [0.442, -0.147, 17.354], [5.668, 4.881, 19.505], [7.092, 5.032, 17.39], [0.541, 1.258, 15.366], [7.424, 5.118, 12.191], [5.156, 9.2, 15.679], [2.08, 7.442, 19.304], [3.826, 7.907, 14.802], [6.846, 5.096, 15.258], [0.358, 7.769, 17.586], [6.815, 6.054, 13.506], [0.29, 4.864, 15.078], [0.849, 9.396, 13.461], [2.492, 1.146, 14.946], [9.516, 8.744, 15.576], [7.415, 9.641, 11.897], [8.848, 4.346, 15.646], [5.155, 3.745, 15.635], [6.254, 1.191, 15.106], [0.373, 2.532, 17.241], [0.503, 8.281, 14.772], [1.231, 4.568, 12.022], [4.315, 0.691, 15.527]]}, "run_times": ["melt and quench of 2 cells with the learned potential PET-MAD, 64 runs (165 atoms): 2,403 to 6,592 s each on 4 vCPUs (AMD EPYC, Intel Xeon).", "r²SCAN relaxation, 128 runs (165 atoms): 144 to 1,420 s each on 16 vCPUs (AMD EPYC, Intel Xeon).", "HSE06 single point, 4 runs (165 atoms): 436 to 690 s each on 16 vCPUs (AMD EPYC, Intel Xeon)."]}